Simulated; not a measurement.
{"property": "adsorption energy", "adsorbate": "CF3", "adsorbate_name": "trifluoromethyl radical", "adsorbate_formula": "CF3", "surface": "bare α-Al₂O₃(0001)", "series": ["Adsorption of CFx on bare α-Al₂O₃(0001), changing the number of F", "Adsorption of CF3 on bare oxides, changing the oxide", "Adsorption of CF3 on α-Al₂O₃(0001), changing how the surface is ended"], "definition": "The energy of the slab with one adsorbate, less those of the relaxed clean slab and the free adsorbate, so that a negative one means binding. It has no zero-point, thermal or spin–orbit term.", "method": "Plane-wave PAW DFT, with a dipole correction and Gaussian smearing of 0.01 eV, extrapolated to none. r²SCAN+rVV10 relaxed the slabs at a cutoff of 570 eV with the Γ point. rev-vdW-DF2, RPBE-D3, HSE06-D3 and ωB97M-V are self-consistent single points on those structures, at 510 eV (570 for ωB97M-V). D3 is the dftd3 library's, with zero damping for RPBE and Becke–Johnson damping for HSE06. The free adsorbate is in a box, at Γ. The DFT code's cutoffs are the middle of a smooth edge, and its single points have its search for lower electronic states. Its runs with the adsorbate are spin-polarised, with the total moment held.", "slab": "The slab was cut from the bulk crystal, with 4 Al–O₃–Al layers, of which the lowest is held. Its back is bare and relaxed. Its cell has 56 Al and 84 O, and one adsorbate on one side, which is 0.73 per nm².", "search": "The learned potential PET-MAD with D3 and another learned potential proposed poses from 208 starts and 48 further moves. DFT took a few steps in 11 trials, and went on to relax 3. The search was for the whole molecule, and didn't look for its reactions, whose products may lie much lower. Starts were put in contact, so a barrier may lie between the gas and a structure here.", "known_errors": "Against 25 measured energies of small molecules on bare MgO, TiO₂ and ZnO, r²SCAN+rVV10 passed our check. It missed them by 0.12 eV on average (20% of their mean), always binding too strongly, and changes between like cases by 0.08 eV (23%). The other methods' errors in the energies were 9% in rev-vdW-DF2, 17% in RPBE-D3, 24% in HSE06-D3 and 19% in ωB97M-V. None of those adsorbates had F, so this case counts as unchecked. In 76 adsorptions of molecules on silicon and, less often, its oxide and nitride, mostly weak ones, the mean differences from our values corrected to CCSD(T) were 8% (0.05 eV) for r²SCAN+rVV10, 10% for rev-vdW-DF2, 12% for ωB97M-V, 15% for RPBE-D3 and 17% for HSE06-D3. In 70 random cases, two searches that were at least as thorough as this one differed by over 0.05 eV in five (by up to 1.2 eV, or about 50%), and in a sixth only one of them found a minimum with the molecule whole. So a lower structure is missed in a few per cent or more. In 25 cases, 1.3 to 2 times the area moved the energy by 0.02 eV on average (1%), and 0.19 at most. In 27 cases on nine crystalline faces, a slab half as thick again moved it by 0.01 eV on average (1%) and 0.08 at most, but on rutile TiO₂(110) the thickness moved it by up to 0.3 eV (12%).", "adsorption_energy_eV": {"r²SCAN+rVV10": -0.45, "rev-vdW-DF2": -0.31, "RPBE-D3": -0.22, "HSE06-D3": -0.34, "ωB97M-V": -0.41}, "agreement": "The 5 functionals agree on the sign. They span 0.23 eV, or 51% of r²SCAN+rVV10's value.", "in_r²SCAN+rVV10": {"geometry": {"about": "A bond here is a distance within 0.4 Å of the sum of two covalent radii, or 0.3 Å with H.", "binding": "1 of its F is bonded to 1 Al of the surface.", "bonds_to_the_surface": {"adsorbate F (which had bonds to 1 C) to surface Al (which had bonds to 3 O)": {"ang": [2.05], "bond_index_ICOBI": [0.23]}}, "height_of_its_lowest_F_over_the_outermost_Al_and_O_ang": 2.32, "its_most_changed_bonds_free_and_adsorbed_ang": {"C–F": [[1.32, 1.385], [1.32, 1.296], [1.32, 1.298]]}, "largest_move_in_the_slab_but_for_H_ang": {"Al": 0.17}, "shortest_distance_to_its_periodic_images_ang": 10.47}, "parts_of_the_energy_eV": {"straining_the_slab": 0.07, "straining_the_adsorbate": 0.08, "joining_the_two_in_those_shapes": -0.6}, "rVV10's_term_within_the_whole_eV": -0.18, "bader_charges_e": {"net_on_the_adsorbate's_atoms": -0.02, "at_its_closest_bonds_before_and_after": {"adsorbate F (which had bonds to 1 C)": [-0.66, -0.7], "surface Al (which had bonds to 3 O)": [2.55, 2.57]}}, "dipole_of_the_free_adsorbate_debye": 0.27, "shift_of_the_vacuum_level_on_adsorption_eV": -0.38, "moments_muB": {"free_adsorbate": 1.0, "clean_slab": 0.0, "slab_with_the_adsorbate": 1.0, "of_which_on_the_adsorbate_by_hirshfeld": 0.99}, "vibrations": {"about": "Harmonic and unscaled. The slab is fixed but for atoms bonded to the adsorbate (unless 6.5 or more times as heavy as their partner), so some modes are partly the slab's. The zero-point change is with all of it fixed. The adsorbed list has only modes with over 12% of their kinetic energy on the adsorbate. Modes against the surface are rough, and those under 100 cm⁻¹ aren't listed.", "free_per_cm": [1230, 1227, 1079, 700, 505, 505], "adsorbed_per_cm": [1315, 1182, 954, 682, 501, 476, 205], "change_of_zero_point_energy_on_adsorption_eV": 0.02}, "other_relaxed_structures": [{"binding": "Its C is near enough to the surface's Al for a long or partial bond.", "closest_bonds": ["adsorbate C (which had bonds to 3 F) to surface Al (which had bonds to 3 O), 2.40 Å"], "energy_from_the_same_zero_eV": -0.44}], "structure": {"about": "In Å, from the slab's nearest atom, with z along the outward normal.", "cell_ang": [[12.576, 0.0, 0.0], [-6.288, 10.891, 0.0], [0.0, 0.0, 24.0]], "adsorbate": ["C 0.32 -1.35 2.74", "F -0.59 -2.24 2.48", "F 0.06 -0.19 2.04", "F 1.53 -1.76 2.51"], "nearest_atoms_of_the_slab": ["Al 0.00 0.00 0.00", "O 1.56 -0.59 -0.32", "O -1.28 -1.06 -0.32", "O -0.27 1.64 -0.31", "O 0.62 -3.01 -0.29", "O 3.19 -2.63 -0.31", "O -2.01 -3.70 -0.31", "Al -0.89 -2.59 -1.18", "Al 0.90 -4.67 -0.21", "O 2.29 2.03 -0.30"]}}, "orbital_levels_from_the_vacuum_eV": {"about": "A thin slab's edges differ from a thick crystal's, and may be those of either face. An empty level within 1.2 eV of the vacuum is left out.", "r²SCAN+rVV10": {"clean_slab_over_the_whole_zone": {"highest_filled": -6.63, "lowest_empty": -1.29}, "free_adsorbate": {"highest_filled": -6.77, "lowest_empty": -2.92}, "with_the_adsorbate_on_the_mesh": {"highest_filled": -6.27, "lowest_empty": -3.6, "shares_of_those_on_the_adsorbate": [0.0, 0.97]}}, "HSE06": {"clean_slab_over_the_whole_zone": {"highest_filled": -7.37}, "free_adsorbate": {"highest_filled": -7.68, "lowest_empty": -2.9}, "with_the_adsorbate_on_the_mesh": {"highest_filled": -6.99, "lowest_empty": -3.5, "shares_of_those_on_the_adsorbate": [0.0, 0.97]}}}, "runs_below": "They are those on the slab with its adsorbate, and any that ran out of memory. The references' had like inputs, and are left out with their warnings. The first steps were stopped after six on purpose, which the DFT code can call a failure.", "run_times": ["relaxations with a learned potential, and not DFT (144 atoms): 25 s on one shared H100.", "search for poses with the learned potential PET-MAD-S 1.6.0 and D3 (144 atoms): 789 s on 16 vCPUs (Intel Xeon).", "r²SCAN+rVV10 first steps from several poses in the DFT code, 3 runs (144 atoms): 182 to 479 s each on 8 vCPUs (AMD EPYC).", "r²SCAN+rVV10 relaxation, 3 runs (144 atoms): 86 to 247 s each on 8 vCPUs (AMD EPYC).", "r²SCAN+rVV10 forces at displaced structures, for vibrations, in the DFT code (144 atoms): 5,555 s on 8 vCPUs (Intel Xeon).", "r²SCAN+rVV10 single point, 2 runs (144 atoms): 123 to 207 s each on 8 vCPUs (AMD EPYC).", "rev-vdW-DF2 and RPBE single points (144 atoms): 110 s on 8 vCPUs (AMD EPYC).", "HSE06 single point (144 atoms): 899 s on 8 vCPUs (Intel Xeon).", "run in the DFT code that needed more memory: 2,488 s on 8 vCPUs (Intel Xeon).", "ωB97M-V single point (144 atoms): 1,132 s on 16 vCPUs (Intel Xeon)."]}